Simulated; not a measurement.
{"formula": "Cs2SnAs", "space_group": "Pbcm", "property": "Mössbauer parameters", "of": {"nucleus": "119Sn"}, "method": {"name": "r²SCAN+rVV10", "program": "dft", "known_error": "In our tests its isomer shifts missed 27 measured ones by 0.12 mm/s on average, and its splittings were typically a quarter off, and too large for tin(II)."}, "notes": ["The parameters are for atoms at rest. Velocities are for the γ ray of 23.87 keV. The splitting has the sign of eQVzz, for the excited level's tabulated quadrupole moment Q of −132 mb (Stone, IAEA, INDC(NDS)-0833, 2021).", "The isomer shift is against CaSnO₃ or SnO₂, from the density at the nucleus by a straight line that is fitted to the measured shifts of 27 sites. How well it ranks similar crystals hasn't been tested.", "Spin–orbit coupling is left out, which can move the gradients at and beside Sn. In our tests it moved some heavy elements' by next to nothing, and Bi's in Bi₂Se₃ by over half."], "caution": "The crystal's structure or ground state is in some doubt; see the notes after the results.", "values": {"sites": {"Sn": {"isomer_shift_mm_per_s": 2.42, "quadrupole_splitting_mm_per_s": -1.0, "Vzz_1e21_V_per_m2": 11.6, "asymmetry": 0.45, "Vzz_axis": "at 35° to its shortest bond (to As)"}}}, "structure": {"cell": {"a": 7.077, "b": 13.454, "c": 6.362}, "sites": [["Cs", "4d", 0.1063, 0.1547, 0.25], ["Cs", "4d", 0.3285, 0.4794, 0.25], ["Sn", "4c", 0.6075, 0.25, 0], ["As", "4d", 0.1809, 0.8754, 0.25]], "relaxed_in": "r²SCAN+rVV10", "starting_structure": "a calculated one, made by putting other elements into a structure from the Materials Project or the Crystallography Open Database and relaxing it with the learned potential PET-OMat"}, "ground_state": {"method": "r²SCAN+rVV10", "program": "dft", "energy_above_hull_meV_per_atom": 0, "magnetic_order": "none"}, "notes_on_the_results": {"notes": ["By Löwdin's projections, Sn's valence shell holds 1.52 s and 2.43 p electrons, of which the p orbital along the axis of Vzz holds 0.67 electrons, and the two across it 0.88 each on average. These counts move charge from anions to cations, so they compare only between sites with like neighbours, and to about 0.03 electron. In our tests such counts followed large changes of a gradient, but not always those of about 10%. In a few test crystals an s electron was worth about +3.6 mm/s of shift, and a p electron −0.4.", "The remaining notes are on the crystal's structure and ground state.", "The ground state's bands, in r²SCAN+rVV10, touch or overlap only slightly, and that functional can close a real gap."]}, "run_times": {"this_property": ["r²SCAN+rVV10 single point with electric field gradients, 2 runs (16 atoms): 10 s (168 k-points) and 41 s (320 k-points) on 16 vCPUs.", "r²SCAN+rVV10 single point (16 atoms, 168 k-points): 28 s on 16 vCPUs (Intel Xeon).", "Together these used 21 vCPU-minutes."]}}